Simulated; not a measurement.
{"series": "The Zr vacancy on ZrAl (CrB type)", "what_changes": "the face", "about": "These values are gathered from the members' own records, and the series may have further members that aren't given here. A pair of members is compared in the methods that have both. The methods disagree on it if two put it in opposite orders, each by more than any stated margin, and it's otherwise too close to tell if one is within that margin. Signs are counted likewise. A percentage is null where the mean size is within the margin. Agreement between methods doesn't show that they're right.", "quantities": [{"quantity": "its migration barrier in the easiest direction, in eV", "methods_and_checks": ["Plane-wave DFT, on the structures of each member's meta-GGA, which began from a learned potential's search. PBEsol and RPBE are single points. A migration barrier is the highest saddle of the lowest route found on which the defect advances without end, over the lowest form that has the same atoms, which needn't lie on that route. The faces are bare and relaxed, and are ideal cuts unless a note says otherwise. A plane's energy here is the mean of an ideal cut's two sides, so a single face of another plane can be lower. This method missed its lab check. The main method differed from 11 measured barriers of a metal's own adatom, on faces of Al, Cu, Ir, Rh and W, by 22% on average (9 too high), and gave no value for 1 more. Our limit for passing is 20%. Vacancies, formation energies and compounds' faces are unchecked."], "members": [{"member": "(001)", "note": "Its cell has 60 sites. In r²SCAN the Zr vacancy on (001) rests at 0 K as Al vacancy and Al on Zr's site, which is 0.55 eV lower, and its barrier counts from there. From the route's own lowest form its barrier is 1.46 eV in r²SCAN. Some of its structures, but not all, have moments on the slab's held underside, and their magnetism lowers them by up to 0.28 eV in r²SCAN. So that much of its energies' differences may not be the defect's own. The search found other magnetic states, lower by up to 0.28 eV in r²SCAN and 0.10 eV in RPBE. Their energies are used, but their structures weren't relaxed again. r²SCAN tends to overstate metals' magnetism. In r²SCAN the Al adatom on (001) forms for under 0.15 eV, so in equilibrium this face wouldn't stay as it was cut. In r²SCAN the Zr adatom on (001) forms for under 0.15 eV, so in equilibrium this face wouldn't stay as it was cut.", "r²SCAN": 2.01, "PBEsol": 2.03, "RPBE": 1.87}, {"member": "(111)"}]}, {"quantity": "its activation energy in the easiest direction, with its effective formation from the bulk at the exact composition, in eV", "methods_and_checks": ["Plane-wave DFT, on the structures of each member's meta-GGA, which began from a learned potential's search. PBEsol and RPBE are single points. A migration barrier is the highest saddle of the lowest route found on which the defect advances without end, over the lowest form that has the same atoms, which needn't lie on that route. The faces are bare and relaxed, and are ideal cuts unless a note says otherwise. A plane's energy here is the mean of an ideal cut's two sides, so a single face of another plane can be lower. This method missed its lab check. The main method differed from 11 measured barriers of a metal's own adatom, on faces of Al, Cu, Ir, Rh and W, by 22% on average (9 too high), and gave no value for 1 more. Our limit for passing is 20%. Vacancies, formation energies and compounds' faces are unchecked."], "members": [{"member": "(001)", "note": "Its cell has 60 sites. In r²SCAN the Zr vacancy on (001) rests at 0 K as Al vacancy and Al on Zr's site, which is 0.55 eV lower, and its barrier counts from there. From the route's own lowest form its barrier is 1.46 eV in r²SCAN. Some of its structures, but not all, have moments on the slab's held underside, and their magnetism lowers them by up to 0.28 eV in r²SCAN. So that much of its energies' differences may not be the defect's own. The search found other magnetic states, lower by up to 0.28 eV in r²SCAN and 0.10 eV in RPBE. Their energies are used, but their structures weren't relaxed again. r²SCAN tends to overstate metals' magnetism. In r²SCAN the Al adatom on (001) forms for under 0.15 eV, so in equilibrium this face wouldn't stay as it was cut. In r²SCAN the Zr adatom on (001) forms for under 0.15 eV, so in equilibrium this face wouldn't stay as it was cut.", "r²SCAN": 2.75, "PBEsol": 2.72, "RPBE": 2.57}, {"member": "(111)"}]}]}